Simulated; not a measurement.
{"material": "YPd₃ on InP(001)", "family": "metallic compounds on III–V and II–VI semiconductors", "design": {"semiconductor": "InP", "face": "(001)", "contact": "YPd3"}, "name": "YPd₃ on InP(001)", "semiconductor": "InP", "semiconductor_face": "(001)", "contact": "YPd3", "contact_structure": "relaxed from COD 1522384", "contact_space_group": "Pm-3m", "spin": "none, so any magnetic order is left out", "terminating_element": null, "segregated_element": null, "method": "Periodic cells of alternating semiconductor and contact, each with two interfaces and its own orientation of the contact, which takes the strain. The learned potential PET-MAD chose each cell's endings and arrangement. Our DFT code then relaxed all but the semiconductor's middle in r²SCAN (PAW, 480 eV). A barrier joins r²SCAN's Fermi level to the bulk's HSE06 band edges through the electrostatic potential in that middle, with spin–orbit coupling in the valence edge. It and the interface energy are means of the cell's two interfaces. The interface energy is against the bulk semiconductor and the strained contact, whose strain energy is the learned potential's, at the chemical potentials given, which are in the middle of any range that is left free, and against the pure element for any added atoms. That with no reservoir has each cell at the potentials that favour it least, of those that the two crystals allow. A relaxation has settled once its forces are under 0.12 eV/Å and the next step promises under 0.03 eV, or once they are under 0.35 eV/Å and two steps have gained under 0.03 eV.", "check_against_measurements": {"summary": "This method failed its comparison with measurements on such contacts. Against 47 published barriers of cleanly laid contacts on III–V crystals, nearly all pure metals and two on an antimony-covered face, it was 0.30 eV off (root mean square), and 0.19 eV too low on average. The difference between two contacts on one crystal was 0.22 eV off, which is worse than the 0.17 eV of predicting none, though the difference between two semiconductors under one metal did beat that. These compounds, the ordered alloys and interface energies are unchecked. So these values are this method's, and aren't known to be a real contact's.", "properties": {}}, "notes": ["every interface is clean and at 0 K; the search lets the outer 3 to 4 Å of each crystal mix, which for a reactive metal can take up most or all of the contact, as that may be only 11 Å thick", "the search is short and can miss the lowest arrangement, and the barriers have no image lowering or band bending", "the k-mesh is shifted to leave out the zone's centre, so states at a band's very edge aren't sampled; a negative barrier means that the Fermi level lies in the band, and its size is rough", "VASP supplied the band edges' small steps from the k-mesh to the true extrema, and the spin–orbit shift"], "caution": "Some of these results are doubtful; see the notes after them.", "electron_barrier_eV": 0.41, "hole_barrier_eV": 0.93, "hse06_band_gap_eV": 1.34, "interface_energy_J_per_m2": 0.11, "interface_energy_with_no_reservoir_J_per_m2": 0.6, "values_are": "means over the cells", "cells_without_a_result": 0, "barrier_standard_error_eV": 0.08, "barrier_standard_error_is": "from the 0.14 eV by which such a contact's cells usually scatter", "chemical_potentials_against_the_elements_eV": {"In": -0.38, "P": -0.38, "Y": -1.81, "Pd": -0.6}, "cells": [{"contact_face": "(100)", "contact_strains_percent": [1.9, 1.9], "area_angstrom2": 87.1, "formula": "In40P46Pd47Y15", "electron_barrier_eV": 0.39, "hole_barrier_eV": 0.94, "interface_energy_J_per_m2": 0.11, "rough_electron_barriers_at_the_semiconductors_upper_and_lower_faces_from_the_field_in_its_middle_eV": [0.28, 0.51], "k_mesh": [4, 4, 1], "largest_force_eV_per_angstrom": 0.081, "relaxation_settled": true, "thickest_mixed_layer_angstrom": 3.7, "contact_atoms": 62, "contact_atoms_over_3.6_angstrom_from_the_semiconductors": 26, "structure_from_the_learned_potential": {"lattice_angstrom": [[4.174, 8.349, 0.0], [-8.349, 4.174, 0.0], [-5.091, -1.035, 36.975]], "species": ["P", "Pd", "Pd", "Pd", "Pd", "Y", "Y", "Y", "Y", "Y", "Pd", "P", "P", "P", "P", "Pd", "Pd", "Pd", "Pd", "In", "In", "In", "In", "In", "P", "P", "P", "P", "P", "In", "In", "In", "In", "In", "P", "P", "P", "P", "P", "In", "In", "In", "In", "In", "P", "P", "P", "P", "P", "In", "In", "In", "In", "In", "P", "P", "P", "P", "P", "In", "In", "In", "In", "In", "P", "P", "P", "P", "P", "In", "In", "In", "In", "In", "P", "P", "P", "P", "P", "In", "In", "In", "In", "In", "P", "P", "P", "P", "P", "In", "In", "In", "In", "In", "Pd", "P", "Pd", "Pd", "Pd", "Pd", "Pd", "Pd", "Pd", "P", "P", "P", "P", "P", "Y", "Y", "Y", "Y", "Y", "Pd", "Pd", "Pd", "Pd", "Pd", "Pd", "Pd", "Pd", "Pd", "Pd", "Pd", "Pd", "Pd", "Pd", "Pd", "Y", "Y", "Y", "Y", "Y", "Pd", "Pd", "Pd", "Pd", "Pd", "Pd", "Pd", "Pd", "Pd", "Pd", "Pd", "Pd", "Pd", "Pd", "Pd"], "cartesian_positions_angstrom": [[-2.475, 8.393, -14.843], [0.041, 5.058, -14.189], [-3.35, 2.605, -14.187], [3.335, 7.554, -14.122], [-5.839, 5.852, -13.95], [-0.508, 2.134, -14.003], [-2.776, 5.512, -13.863], [-2.08, 11.258, -13.878], [0.45, 8.018, -13.868], [-5.524, 8.766, -13.763], [-2.931, 8.619, -12.482], [-4.334, 10.766, -12.023], [-4.492, 6.65, -11.938], [-3.828, 1.949, -11.971], [-0.131, 5.878, -11.966], [-4.65, 4.19, -11.889], [-7.93, 4.791, -11.887], [0.296, 3.516, -11.772], [-0.432, 8.174, -11.089], [-1.622, 2.042, -10.488], [-2.054, 10.511, -10.46], [-2.325, 6.167, -10.393], [2.013, 6.282, -10.354], [-6.393, 6.248, -10.212], [-2.073, 8.356, -8.953], [2.078, 8.379, -8.89], [-2.094, 4.104, -8.901], [-6.258, 4.129, -8.799], [2.069, 4.219, -8.819], [-0.01, 8.363, -7.41], [-4.135, 4.137, -7.376], [-4.161, 8.352, -7.4], [-0.036, -0.03, -7.365], [-0.04, 4.217, -7.375], [-4.177, 2.069, -5.892], [-4.164, 6.252, -5.923], [-4.168, 10.415, -5.892], [-0.004, 2.094, -5.92], [-0.005, 6.29, -5.9], [2.087, 6.262, -4.428], [-2.087, 2.087, -4.428], [-2.087, 6.262, -4.428], [-2.087, 10.436, -4.428], [-6.262, 6.262, -4.428], [2.087, 8.349, -2.952], [-2.087, 4.174, -2.952], [-2.087, 8.349, -2.952], [-6.262, 4.174, -2.952], [2.087, 4.174, -2.952], [-4.174, 8.349, -1.476], [0.0, 0.0, -1.476], [0.0, 4.174, -1.476], [0.0, 8.349, -1.476], [-4.174, 4.174, -1.476], [-4.174, 10.436, 0.0], [0.0, 2.087, 0.0], [0.0, 6.262, 0.0], [-4.174, 2.087, 0.0], [-4.174, 6.262, 0.0], [-2.087, 6.262, 1.476], [-2.087, 10.436, 1.476], [-6.262, 6.262, 1.476], [2.087, 6.262, 1.476], [-2.087, 2.087, 1.476], [-2.087, 8.349, 2.952], [-6.262, 4.174, 2.952], [2.087, 4.174, 2.952], [2.087, 8.349, 2.952], [-2.087, 4.174, 2.952], [0.0, 4.174, 4.428], [0.0, 8.349, 4.428], [-4.174, 4.174, 4.428], [-4.174, 8.349, 4.428], [0.0, 0.0, 4.428], [0.026, 6.274, 5.955], [-4.202, 2.072, 5.927], [-4.139, 6.27, 5.902], [-4.199, 10.431, 5.903], [0.003, 2.085, 5.87], [-6.256, 6.253, 7.31], [2.119, 6.279, 7.457], [-2.071, 2.038, 7.333], [-2.072, 6.342, 7.418], [-2.145, 10.417, 7.396], [-6.324, 4.189, 8.812], [-2.164, 4.169, 8.777], [1.995, 4.117, 8.838], [2.275, 8.377, 8.94], [-2.195, 8.396, 8.993], [0.072, 8.792, 10.117], [-4.243, 3.935, 10.244], [-0.145, 3.937, 10.272], [-4.489, 7.764, 10.514], [0.173, 0.357, 10.615], [-2.37, 8.863, 11.682], [2.404, 5.792, 11.969], [-5.815, 5.988, 12.153], [-3.098, 6.017, 12.187], [-3.998, 2.016, 12.25], [-0.111, 2.336, 12.398], [-6.589, 3.312, 12.463], [0.994, 7.605, 12.491], [-0.456, 5.089, 12.732], [-3.976, 10.056, 12.994], [1.663, 3.875, 12.914], [-1.967, 1.18, 12.947], [-1.293, 7.226, 12.946], [-4.422, 4.231, 12.948], [-2.168, 3.588, 14.67], [-8.031, 4.44, 14.751], [-1.387, 9.477, 14.768], [-4.556, 6.965, 14.778], [1.298, 6.099, 14.986], [0.801, 3.238, 15.025], [-1.681, 6.501, 15.103], [1.564, 9.027, 15.105], [-5.127, 4.03, 15.133], [-4.207, 9.86, 15.273], [-3.838, 2.35, 16.922], [-6.346, 5.715, 16.899], [-0.492, 4.832, 16.942], [-2.928, 8.154, 16.967], [2.863, 7.416, 16.981], [-0.895, 1.97, 16.868], [-3.385, 5.252, 16.898], [-5.909, 8.564, 16.994], [-0.069, 7.8, 16.955], [-2.546, 11.153, 16.993], [-2.171, 3.591, 18.922], [-4.606, 6.901, 18.91], [1.182, 6.14, 18.95], [-1.297, 9.448, 18.978], [-8.011, 4.462, 18.934], [1.614, 9.066, 18.966], [-5.065, 4.032, 18.966], [0.754, 3.173, 18.92], [-1.698, 6.512, 18.982], [-4.246, 9.855, 18.946], [-3.796, 2.322, 21.006], [-6.288, 5.69, 20.946], [-0.516, 4.84, 20.975], [-3.004, 8.164, 20.954], [2.853, 7.416, 20.98], [-0.951, 1.916, 21.034], [-3.371, 5.268, 20.969], [-5.898, 8.621, 20.925], [-0.017, 7.785, 21.023], [-2.6, 11.146, 20.933]]}, "structure_relaxed_in_r2scan": {"lattice_angstrom": [[4.174, 8.349, 0.0], [-8.349, 4.174, 0.0], [-5.086, -1.047, 36.989]], "species": ["P", "Pd", "Pd", "Pd", "Pd", "Y", "Y", "Y", "Y", "Y", "Pd", "P", "P", "P", "P", "Pd", "Pd", "Pd", "Pd", "In", "In", "In", "In", "In", "P", "P", "P", "P", "P", "In", "In", "In", "In", "In", "P", "P", "P", "P", "P", "In", "In", "In", "In", "In", "P", "P", "P", "P", "P", "In", "In", "In", "In", "In", "P", "P", "P", "P", "P", "In", "In", "In", "In", "In", "P", "P", "P", "P", "P", "In", "In", "In", "In", "In", "P", "P", "P", "P", "P", "In", "In", "In", "In", "In", "P", "P", "P", "P", "P", "In", "In", "In", "In", "In", "Pd", "P", "Pd", "Pd", "Pd", "Pd", "Pd", "Pd", "Pd", "P", "P", "P", "P", "P", "Y", "Y", "Y", "Y", "Y", "Pd", "Pd", "Pd", "Pd", "Pd", "Pd", "Pd", "Pd", "Pd", "Pd", "Pd", "Pd", "Pd", "Pd", "Pd", "Y", "Y", "Y", "Y", "Y", "Pd", "Pd", "Pd", "Pd", "Pd", "Pd", "Pd", "Pd", "Pd", "Pd", "Pd", "Pd", "Pd", "Pd", "Pd"], "cartesian_positions_angstrom": [[-2.48, 8.407, -14.838], [0.048, 5.043, -14.161], [-3.337, 2.625, -14.181], [3.326, 7.567, -14.104], [-5.842, 5.839, -13.932], [-0.491, 2.135, -14.03], [-2.78, 5.551, -13.925], [-2.1, 11.274, -13.906], [0.411, 8.031, -13.91], [-5.484, 8.75, -13.826], [-2.96, 8.665, -12.46], [-4.35, 10.753, -12.009], [-4.466, 6.603, -11.939], [-3.829, 1.93, -11.993], [-0.11, 5.896, -11.973], [-4.617, 4.168, -11.919], [-7.952, 4.781, -11.894], [0.239, 3.521, -11.758], [-0.492, 8.183, -11.09], [-1.658, 2.023, -10.491], [-2.069, 10.534, -10.471], [-2.3, 6.143, -10.387], [2.005, 6.272, -10.363], [-6.405, 6.268, -10.246], [-2.076, 8.357, -8.957], [2.091, 8.373, -8.878], [-2.09, 4.088, -8.885], [-6.25, 4.146, -8.801], [2.074, 4.217, -8.815], [-0.007, 8.364, -7.415], [-4.136, 4.14, -7.366], [-4.162, 8.35, -7.399], [-0.025, -0.032, -7.365], [-0.032, 4.215, -7.371], [-4.178, 2.068, -5.888], [-4.163, 6.257, -5.916], [-4.167, 10.416, -5.889], [-0.004, 2.093, -5.913], [-0.005, 6.293, -5.898], [2.087, 6.262, -4.428], [-2.087, 2.087, -4.428], [-2.087, 6.262, -4.428], [-2.087, 10.436, -4.428], [-6.262, 6.262, -4.428], [2.087, 8.349, -2.952], [-2.087, 4.174, -2.952], [-2.087, 8.349, -2.952], [-6.262, 4.174, -2.952], [2.087, 4.174, -2.952], [-4.174, 8.349, -1.476], [0.0, 0.0, -1.476], [0.0, 4.174, -1.476], [0.0, 8.349, -1.476], [-4.174, 4.174, -1.476], [-4.174, 10.436, 0.0], [0.0, 2.087, 0.0], [0.0, 6.262, 0.0], [-4.174, 2.087, 0.0], [-4.174, 6.262, 0.0], [-2.087, 6.262, 1.476], [-2.087, 10.436, 1.476], [-6.262, 6.262, 1.476], [2.087, 6.262, 1.476], [-2.087, 2.087, 1.476], [-2.087, 8.349, 2.952], [-6.262, 4.174, 2.952], [2.087, 4.174, 2.952], [2.087, 8.349, 2.952], [-2.087, 4.174, 2.952], [0.0, 4.174, 4.428], [0.0, 8.349, 4.428], [-4.174, 4.174, 4.428], [-4.174, 8.349, 4.428], [0.0, 0.0, 4.428], [0.019, 6.274, 5.95], [-4.199, 2.074, 5.92], [-4.148, 6.273, 5.902], [-4.197, 10.432, 5.895], [-0.004, 2.088, 5.869], [-6.265, 6.259, 7.316], [2.12, 6.274, 7.444], [-2.075, 2.037, 7.341], [-2.078, 6.342, 7.422], [-2.141, 10.424, 7.39], [-6.337, 4.195, 8.809], [-2.169, 4.169, 8.778], [2.007, 4.12, 8.852], [2.284, 8.368, 8.937], [-2.208, 8.409, 8.975], [0.079, 8.718, 10.12], [-4.254, 3.981, 10.242], [-0.149, 3.984, 10.287], [-4.489, 7.783, 10.555], [0.177, 0.345, 10.65], [-2.296, 8.849, 11.66], [2.432, 5.76, 12.062], [-5.823, 5.983, 12.142], [-3.084, 6.008, 12.185], [-4.003, 2.058, 12.204], [-0.138, 2.344, 12.419], [-6.586, 3.286, 12.476], [1.005, 7.656, 12.491], [-0.468, 5.075, 12.736], [-3.93, 10.028, 13.006], [1.633, 3.859, 12.927], [-2.017, 1.251, 12.978], [-1.283, 7.206, 13.002], [-4.426, 4.241, 12.939], [-2.19, 3.602, 14.721], [-8.017, 4.462, 14.762], [-1.342, 9.455, 14.802], [-4.574, 6.947, 14.802], [1.281, 6.118, 14.976], [0.786, 3.251, 15.019], [-1.708, 6.495, 15.123], [1.596, 9.03, 15.118], [-5.121, 4.02, 15.099], [-4.193, 9.855, 15.25], [-3.842, 2.349, 16.934], [-6.344, 5.706, 16.882], [-0.495, 4.841, 16.944], [-2.93, 8.161, 16.972], [2.879, 7.401, 16.961], [-0.884, 1.97, 16.873], [-3.406, 5.246, 16.91], [-5.905, 8.566, 16.958], [-0.066, 7.793, 16.955], [-2.537, 11.147, 16.978], [-2.177, 3.593, 18.928], [-4.613, 6.913, 18.917], [1.198, 6.139, 18.942], [-1.297, 9.446, 19.0], [-7.996, 4.446, 18.928], [1.63, 9.059, 18.939], [-5.067, 4.031, 18.969], [0.768, 3.172, 18.869], [-1.704, 6.499, 18.982], [-4.239, 9.857, 18.946], [-3.787, 2.31, 21.015], [-6.288, 5.699, 20.935], [-0.511, 4.83, 20.953], [-3.012, 8.162, 20.972], [2.855, 7.42, 20.984], [-0.926, 1.919, 20.982], [-3.385, 5.266, 20.988], [-5.913, 8.623, 20.92], [-0.027, 7.772, 21.014], [-2.583, 11.147, 20.95]]}}, {"contact_face": "(110)", "contact_strains_percent": [1.9, -3.9], "area_angstrom2": 69.7, "formula": "In32P37Pd40Y16", "electron_barrier_eV": 0.52, "hole_barrier_eV": 0.81, "interface_energy_J_per_m2": 0.06, "rough_electron_barriers_at_the_semiconductors_upper_and_lower_faces_from_the_field_in_its_middle_eV": [0.43, 0.62], "k_mesh": [4, 2, 1], "largest_force_eV_per_angstrom": 0.101, "relaxation_settled": true, "thickest_mixed_layer_angstrom": 4.0, "contact_atoms": 56, "contact_atoms_over_3.6_angstrom_from_the_semiconductors": 22, "structure_from_the_learned_potential": {"lattice_angstrom": [[4.174, 4.174, 0.0], [-8.349, 8.349, 0.0], [1.091, -5.147, 39.095]], "species": ["Y", "Pd", "Pd", "Y", "Pd", "Y", "P", "Pd", "Pd", "Pd", "Pd", "Pd", "P", "P", "Y", "Y", "Y", "Pd", "Pd", "P", "Pd", "P", "Pd", "In", "In", "In", "In", "P", "P", "P", "P", "In", "In", "In", "In", "P", "P", "P", "P", "In", "In", "In", "In", "P", "P", "P", "P", "In", "In", "In", "In", "P", "P", "P", "P", "In", "In", "In", "In", "P", "P", "P", "P", "In", "In", "In", "In", "P", "P", "P", "P", "In", "In", "In", "In", "P", "P", "P", "P", "In", "In", "In", "In", "P", "Pd", "Y", "P", "Pd", "Pd", "Y", "Y", "Y", "P", "Pd", "P", "Pd", "Pd", "Pd", "Pd", "Pd", "Pd", "Pd", "Pd", "Pd", "Y", "Y", "Y", "Pd", "Pd", "Pd", "Pd", "Pd", "Pd", "Y", "Y", "Y", "Pd", "Pd", "Pd", "Pd", "Pd", "Pd", "Pd", "Pd", "Pd"], "cartesian_positions_angstrom": [[-5.142, 6.215, -16.398], [2.484, 2.768, -16.431], [-0.409, 5.516, -16.405], [-2.368, 3.397, -16.336], [-3.031, 8.314, -16.346], [0.295, 0.802, -16.179], [1.542, 4.693, -15.404], [-5.39, 8.803, -15.082], [-3.407, 10.755, -15.013], [-2.731, 5.931, -14.911], [-0.681, 7.838, -14.877], [-1.547, 1.851, -13.702], [-5.764, 7.192, -13.516], [-2.984, 3.943, -13.497], [2.446, 2.765, -13.466], [-0.414, 5.012, -13.311], [-2.896, 8.518, -13.244], [-7.627, 8.585, -13.036], [-4.2, 5.816, -12.453], [0.075, 2.4, -11.969], [-0.222, 7.293, -11.821], [-4.075, 10.583, -11.538], [-5.157, 8.314, -11.502], [1.915, 6.246, -10.545], [-2.226, 6.154, -10.491], [-6.014, 6.075, -10.258], [2.02, 2.116, -10.161], [-2.13, 4.122, -8.934], [-6.201, 8.288, -8.832], [2.054, 4.273, -8.864], [-2.084, 8.194, -8.824], [4.168, 4.186, -7.408], [-0.062, 4.199, -7.421], [0.017, 8.302, -7.383], [-4.146, 8.366, -7.329], [0.004, 2.105, -5.927], [-0.002, 6.241, -5.886], [-4.172, 6.235, -5.906], [-4.176, 10.467, -5.895], [-2.087, 10.436, -4.428], [-6.262, 10.436, -4.428], [2.087, 6.262, -4.428], [-2.087, 6.262, -4.428], [-6.262, 8.349, -2.952], [2.087, 4.174, -2.952], [-2.087, 4.174, -2.952], [-2.087, 8.349, -2.952], [0.0, 8.349, -1.476], [-4.174, 8.349, -1.476], [4.174, 4.174, -1.476], [0.0, 4.174, -1.476], [-4.174, 6.262, 0.0], [-4.174, 10.436, 0.0], [0.0, 2.087, 0.0], [0.0, 6.262, 0.0], [2.087, 6.262, 1.476], [-2.087, 6.262, 1.476], [-2.087, 10.436, 1.476], [2.087, 2.087, 1.476], [-2.087, 4.174, 2.952], [-2.087, 8.349, 2.952], [-6.262, 8.349, 2.952], [2.087, 4.174, 2.952], [4.174, 4.174, 4.428], [0.0, 4.174, 4.428], [0.0, 8.349, 4.428], [-4.174, 8.349, 4.428], [0.03, 2.072, 5.938], [0.017, 6.247, 5.908], [-4.204, 6.27, 5.871], [-4.171, 10.453, 5.921], [-2.079, 10.386, 7.393], [2.117, 2.148, 7.433], [2.108, 6.185, 7.406], [-2.116, 6.314, 7.321], [-2.36, 4.175, 8.671], [-6.036, 8.341, 8.826], [-2.139, 8.329, 8.907], [1.998, 4.168, 9.038], [-8.14, 8.392, 10.097], [-0.729, 4.718, 10.445], [-0.106, 8.345, 10.47], [-4.127, 7.991, 10.541], [-0.206, 2.173, 11.628], [-3.024, 5.976, 11.992], [1.912, 4.088, 11.978], [-3.74, 10.872, 12.172], [-0.272, 6.461, 12.417], [-3.882, 8.702, 13.112], [-1.783, 3.437, 13.571], [-5.226, 5.834, 13.629], [-7.343, 8.992, 13.718], [-2.167, 7.249, 13.795], [-5.318, 10.937, 14.008], [0.681, 5.164, 14.208], [-0.181, 7.537, 15.172], [2.721, 5.074, 15.352], [0.503, 2.938, 15.371], [-2.545, 5.532, 15.331], [-3.066, 10.569, 15.444], [-5.209, 8.33, 15.466], [-2.006, 3.206, 16.768], [-4.838, 5.88, 16.746], [-7.552, 8.81, 16.822], [-2.71, 8.04, 16.744], [-5.479, 10.866, 16.938], [0.059, 5.271, 16.956], [0.413, 2.852, 18.338], [-2.391, 5.624, 18.276], [-5.122, 8.376, 18.316], [2.518, 4.965, 18.33], [-0.288, 7.698, 18.264], [-3.045, 10.468, 18.294], [-2.027, 3.214, 19.804], [-4.787, 5.94, 19.707], [-7.572, 8.742, 19.734], [0.072, 5.291, 19.811], [-2.707, 8.042, 19.78], [-5.485, 10.833, 19.808], [2.524, 4.902, 21.243], [-0.32, 7.731, 21.227], [-3.065, 10.445, 21.209], [0.448, 2.821, 21.254], [-2.349, 5.676, 21.248], [-5.129, 8.396, 21.225]]}, "structure_relaxed_in_r2scan": {"lattice_angstrom": [[4.174, 4.174, 0.0], [-8.349, 8.349, 0.0], [1.094, -5.156, 39.084]], "species": ["Y", "Pd", "Pd", "Y", "Pd", "Y", "P", "Pd", "Pd", "Pd", "Pd", "Pd", "P", "P", "Y", "Y", "Y", "Pd", "Pd", "P", "Pd", "P", "Pd", "In", "In", "In", "In", "P", "P", "P", "P", "In", "In", "In", "In", "P", "P", "P", "P", "In", "In", "In", "In", "P", "P", "P", "P", "In", "In", "In", "In", "P", "P", "P", "P", "In", "In", "In", "In", "P", "P", "P", "P", "In", "In", "In", "In", "P", "P", "P", "P", "In", "In", "In", "In", "P", "P", "P", "P", "In", "In", "In", "In", "P", "Pd", "Y", "P", "Pd", "Pd", "Y", "Y", "Y", "P", "Pd", "P", "Pd", "Pd", "Pd", "Pd", "Pd", "Pd", "Pd", "Pd", "Pd", "Y", "Y", "Y", "Pd", "Pd", "Pd", "Pd", "Pd", "Pd", "Y", "Y", "Y", "Pd", "Pd", "Pd", "Pd", "Pd", "Pd", "Pd", "Pd", "Pd"], "cartesian_positions_angstrom": [[-5.135, 6.239, -16.438], [2.484, 2.78, -16.423], [-0.391, 5.499, -16.399], [-2.395, 3.405, -16.378], [-3.034, 8.343, -16.344], [0.31, 0.803, -16.212], [1.593, 4.718, -15.438], [-5.352, 8.818, -15.07], [-3.35, 10.762, -14.97], [-2.729, 5.963, -14.936], [-0.712, 7.852, -14.909], [-1.595, 1.86, -13.644], [-5.737, 7.24, -13.516], [-3.006, 3.986, -13.594], [2.473, 2.778, -13.457], [-0.431, 4.937, -13.347], [-2.918, 8.495, -13.214], [-7.605, 8.676, -13.102], [-4.189, 5.817, -12.479], [0.09, 2.382, -11.98], [-0.231, 7.228, -11.968], [-4.112, 10.521, -11.516], [-5.188, 8.24, -11.43], [1.848, 6.266, -10.562], [-2.173, 6.176, -10.477], [-6.038, 6.02, -10.257], [1.998, 2.112, -10.138], [-2.115, 4.13, -8.924], [-6.218, 8.266, -8.83], [2.049, 4.283, -8.869], [-2.098, 8.18, -8.779], [4.149, 4.179, -7.411], [-0.054, 4.196, -7.409], [0.033, 8.308, -7.378], [-4.168, 8.368, -7.32], [0.005, 2.096, -5.926], [-0.001, 6.245, -5.881], [-4.175, 6.237, -5.899], [-4.177, 10.467, -5.889], [-2.087, 10.436, -4.428], [-6.262, 10.436, -4.428], [2.087, 6.262, -4.428], [-2.087, 6.262, -4.428], [-6.262, 8.349, -2.952], [2.087, 4.174, -2.952], [-2.087, 4.174, -2.952], [-2.087, 8.349, -2.952], [0.0, 8.349, -1.476], [-4.174, 8.349, -1.476], [4.174, 4.174, -1.476], [0.0, 4.174, -1.476], [-4.174, 6.262, 0.0], [-4.174, 10.436, 0.0], [0.0, 2.087, 0.0], [0.0, 6.262, 0.0], [2.087, 6.262, 1.476], [-2.087, 6.262, 1.476], [-2.087, 10.436, 1.476], [2.087, 2.087, 1.476], [-2.087, 4.174, 2.952], [-2.087, 8.349, 2.952], [-6.262, 8.349, 2.952], [2.087, 4.174, 2.952], [4.174, 4.174, 4.428], [0.0, 4.174, 4.428], [0.0, 8.349, 4.428], [-4.174, 8.349, 4.428], [0.042, 2.074, 5.932], [0.026, 6.249, 5.904], [-4.201, 6.271, 5.87], [-4.165, 10.451, 5.918], [-2.079, 10.395, 7.393], [2.129, 2.14, 7.436], [2.128, 6.168, 7.397], [-2.106, 6.32, 7.311], [-2.348, 4.171, 8.642], [-6.014, 8.339, 8.842], [-2.126, 8.331, 8.905], [2.018, 4.166, 9.029], [-8.12, 8.408, 10.108], [-0.799, 4.779, 10.472], [-0.067, 8.352, 10.445], [-4.091, 7.893, 10.554], [-0.225, 2.179, 11.636], [-3.04, 5.906, 12.086], [1.881, 4.119, 11.915], [-3.77, 10.886, 12.213], [-0.276, 6.507, 12.454], [-3.84, 8.691, 13.125], [-1.776, 3.408, 13.594], [-5.245, 5.854, 13.664], [-7.409, 9.004, 13.752], [-2.166, 7.269, 13.826], [-5.377, 10.966, 14.004], [0.665, 5.158, 14.217], [-0.198, 7.529, 15.214], [2.661, 5.1, 15.364], [0.497, 2.973, 15.382], [-2.525, 5.538, 15.31], [-3.103, 10.533, 15.406], [-5.224, 8.339, 15.428], [-2.014, 3.229, 16.783], [-4.84, 5.878, 16.714], [-7.564, 8.805, 16.788], [-2.739, 8.047, 16.8], [-5.48, 10.862, 16.946], [0.053, 5.276, 17.001], [0.401, 2.832, 18.32], [-2.408, 5.619, 18.264], [-5.143, 8.372, 18.303], [2.525, 4.969, 18.309], [-0.281, 7.718, 18.256], [-3.035, 10.488, 18.27], [-2.027, 3.216, 19.8], [-4.788, 5.937, 19.706], [-7.584, 8.747, 19.719], [0.071, 5.296, 19.808], [-2.711, 8.043, 19.769], [-5.49, 10.827, 19.79], [2.538, 4.905, 21.227], [-0.319, 7.738, 21.23], [-3.06, 10.454, 21.188], [0.434, 2.808, 21.252], [-2.36, 5.67, 21.262], [-5.139, 8.38, 21.198]]}}, {"contact_face": "(100)", "contact_strains_percent": [1.9, 1.9], "area_angstrom2": 69.7, "formula": "In32P36Pd36Y13", "electron_barrier_eV": 0.3, "hole_barrier_eV": 1.03, "interface_energy_J_per_m2": 0.16, "rough_electron_barriers_at_the_semiconductors_upper_and_lower_faces_from_the_field_in_its_middle_eV": [0.38, 0.22], "k_mesh": [4, 4, 1], "largest_force_eV_per_angstrom": 0.064, "relaxation_settled": true, "thickest_mixed_layer_angstrom": 2.3, "contact_atoms": 49, "contact_atoms_over_3.6_angstrom_from_the_semiconductors": 24, "structure_from_the_learned_potential": {"lattice_angstrom": [[8.349, 0.0, 0.0], [0.0, 8.349, 0.0], [-1.703, -3.728, 36.531]], "species": ["Pd", "Pd", "Pd", "Pd", "Y", "Y", "Y", "Y", "P", "P", "P", "P", "Pd", "Pd", "Pd", "Pd", "In", "In", "In", "In", "P", "P", "P", "P", "In", "In", "In", "In", "P", "P", "P", "P", "In", "In", "In", "In", "P", "P", "P", "P", "In", "In", "In", "In", "P", "P", "P", "P", "In", "In", "In", "In", "P", "P", "P", "P", "In", "In", "In", "In", "P", "P", "P", "P", "In", "In", "In", "In", "P", "P", "P", "P", "Y", "In", "In", "In", "Pd", "In", "Pd", "Pd", "Pd", "P", "P", "P", "P", "Y", "Y", "Y", "Y", "Pd", "Pd", "Pd", "Pd", "Pd", "Pd", "Pd", "Pd", "Pd", "Pd", "Pd", "Pd", "Y", "Pd", "Y", "Pd", "Y", "Pd", "Y", "Pd", "Pd", "Pd", "Pd", "Pd", "Pd", "Pd", "Pd", "Pd"], "cartesian_positions_angstrom": [[8.331, 1.25, -14.308], [4.191, 1.254, -14.305], [4.191, 5.426, -14.305], [8.333, 5.426, -14.308], [2.09, 7.455, -14.082], [2.083, 3.277, -14.082], [6.261, 7.609, -13.956], [6.266, 3.437, -13.954], [4.371, 6.313, -12.127], [4.371, 2.141, -12.128], [8.156, 2.143, -12.134], [8.156, 6.32, -12.135], [0.656, 0.054, -11.765], [3.524, 0.049, -11.768], [0.649, 4.228, -11.764], [3.517, 4.223, -11.768], [2.088, 6.329, -10.443], [2.088, 2.154, -10.443], [6.266, 6.175, -10.363], [6.266, 2.0, -10.363], [2.088, 4.235, -8.88], [6.264, 4.102, -8.881], [6.264, 8.277, -8.881], [2.088, 0.06, -8.88], [4.172, 4.173, -7.384], [4.173, 8.348, -7.384], [0.003, 4.173, -7.382], [0.003, 8.348, -7.382], [4.178, 6.26, -5.913], [4.178, 2.085, -5.913], [-0.001, 6.26, -5.912], [-0.001, 2.085, -5.912], [6.262, 2.087, -4.428], [6.262, 6.262, -4.428], [2.087, 2.087, -4.428], [2.087, 6.262, -4.428], [6.262, 4.174, -2.952], [6.262, 0.0, -2.952], [2.087, 4.174, -2.952], [2.087, 0.0, -2.952], [0.0, 8.349, -1.476], [0.0, 4.174, -1.476], [4.174, 8.349, -1.476], [4.174, 4.174, -1.476], [0.0, 2.087, 0.0], [0.0, 6.262, 0.0], [4.174, 2.087, 0.0], [4.174, 6.262, 0.0], [2.087, 6.262, 1.476], [2.087, 2.087, 1.476], [6.262, 6.262, 1.476], [6.262, 2.087, 1.476], [2.087, 0.0, 2.952], [2.087, 4.174, 2.952], [6.262, 0.0, 2.952], [6.262, 4.174, 2.952], [4.174, 4.174, 4.428], [4.174, 8.349, 4.428], [0.0, 4.174, 4.428], [0.0, 0.0, 4.428], [4.17, 6.258, 5.904], [4.142, 2.08, 5.892], [0.055, 6.262, 5.974], [-0.041, 2.094, 5.883], [6.25, 2.03, 7.334], [6.252, 6.227, 7.374], [2.015, 2.126, 7.333], [2.164, 6.336, 7.504], [6.082, 8.314, 8.901], [2.332, 4.136, 8.915], [2.167, 0.152, 8.962], [6.223, 4.106, 8.937], [4.207, 2.101, 10.087], [8.226, 8.268, 10.284], [0.176, 3.916, 10.253], [4.549, 5.415, 10.677], [5.17, 7.934, 11.188], [2.524, 8.039, 11.875], [6.645, 4.035, 12.188], [0.561, 6.084, 11.979], [0.237, 1.854, 12.162], [6.186, 1.616, 12.245], [2.484, 2.657, 12.273], [6.613, 6.41, 12.388], [2.582, 4.922, 12.381], [4.714, 7.994, 14.225], [4.516, 3.702, 14.224], [0.461, 3.853, 14.343], [0.246, 7.947, 14.333], [2.418, 1.567, 14.38], [2.487, 5.977, 14.464], [6.696, 1.743, 14.539], [6.622, 5.802, 14.618], [0.414, 5.878, 16.408], [2.491, 3.766, 16.349], [0.41, 1.699, 16.382], [2.47, 7.97, 16.332], [4.518, 5.862, 16.367], [6.649, 3.759, 16.415], [4.531, 1.692, 16.332], [6.632, 7.954, 16.406], [0.387, 3.765, 18.392], [2.473, 5.865, 18.383], [0.402, 7.956, 18.391], [2.481, 1.698, 18.376], [4.561, 3.789, 18.383], [6.64, 5.871, 18.385], [4.536, 7.961, 18.377], [6.634, 1.68, 18.384], [0.385, 5.833, 20.382], [2.488, 3.784, 20.393], [0.385, 1.658, 20.384], [2.486, 7.959, 20.393], [4.559, 5.897, 20.395], [6.632, 3.782, 20.388], [4.559, 1.72, 20.395], [6.629, 7.956, 20.386]]}, "structure_relaxed_in_r2scan": {"lattice_angstrom": [[8.349, 0.0, 0.0], [0.0, 8.349, 0.0], [-1.71, -3.694, 36.51]], "species": ["Pd", "Pd", "Pd", "Pd", "Y", "Y", "Y", "Y", "P", "P", "P", "P", "Pd", "Pd", "Pd", "Pd", "In", "In", "In", "In", "P", "P", "P", "P", "In", "In", "In", "In", "P", "P", "P", "P", "In", "In", "In", "In", "P", "P", "P", "P", "In", "In", "In", "In", "P", "P", "P", "P", "In", "In", "In", "In", "P", "P", "P", "P", "In", "In", "In", "In", "P", "P", "P", "P", "In", "In", "In", "In", "P", "P", "P", "P", "Y", "In", "In", "In", "Pd", "In", "Pd", "Pd", "Pd", "P", "P", "P", "P", "Y", "Y", "Y", "Y", "Pd", "Pd", "Pd", "Pd", "Pd", "Pd", "Pd", "Pd", "Pd", "Pd", "Pd", "Pd", "Y", "Pd", "Y", "Pd", "Y", "Pd", "Y", "Pd", "Pd", "Pd", "Pd", "Pd", "Pd", "Pd", "Pd", "Pd"], "cartesian_positions_angstrom": [[8.336, 1.236, -14.309], [4.191, 1.232, -14.292], [4.193, 5.405, -14.291], [8.335, 5.408, -14.301], [2.091, 7.446, -14.099], [2.086, 3.272, -14.098], [6.264, 7.55, -14.012], [6.261, 3.374, -14.018], [4.352, 6.33, -12.164], [4.349, 2.162, -12.165], [8.169, 2.154, -12.176], [8.169, 6.33, -12.173], [0.638, 0.072, -11.767], [3.548, 0.072, -11.761], [0.632, 4.246, -11.758], [3.536, 4.249, -11.747], [2.086, 6.323, -10.444], [2.086, 2.137, -10.444], [6.264, 6.205, -10.412], [6.262, 2.03, -10.415], [2.088, 4.212, -8.862], [6.264, 4.127, -8.907], [6.264, 8.303, -8.906], [2.087, 0.037, -8.852], [4.186, 4.172, -7.39], [4.188, 8.347, -7.387], [-0.009, 4.174, -7.39], [-0.012, 8.349, -7.386], [4.181, 6.259, -5.907], [4.181, 2.086, -5.907], [-0.006, 6.26, -5.907], [-0.006, 2.088, -5.906], [6.262, 2.087, -4.428], [6.262, 6.262, -4.428], [2.087, 2.087, -4.428], [2.087, 6.262, -4.428], [6.262, 4.174, -2.952], [6.262, 0.0, -2.952], [2.087, 4.174, -2.952], [2.087, 0.0, -2.952], [0.0, 8.349, -1.476], [0.0, 4.174, -1.476], [4.174, 8.349, -1.476], [4.174, 4.174, -1.476], [0.0, 2.087, 0.0], [0.0, 6.262, 0.0], [4.174, 2.087, 0.0], [4.174, 6.262, 0.0], [2.087, 6.262, 1.476], [2.087, 2.087, 1.476], [6.262, 6.262, 1.476], [6.262, 2.087, 1.476], [2.087, 0.0, 2.952], [2.087, 4.174, 2.952], [6.262, 0.0, 2.952], [6.262, 4.174, 2.952], [4.174, 4.174, 4.428], [4.174, 8.349, 4.428], [0.0, 4.174, 4.428], [0.0, 0.0, 4.428], [4.183, 6.258, 5.891], [4.171, 2.078, 5.877], [0.055, 6.263, 5.968], [-0.034, 2.088, 5.88], [6.262, 2.001, 7.359], [6.256, 6.237, 7.393], [2.043, 2.116, 7.311], [2.178, 6.307, 7.493], [6.09, 8.298, 8.959], [2.331, 4.118, 8.885], [2.225, 0.125, 8.915], [6.207, 4.108, 8.915], [4.204, 2.139, 10.115], [8.3, 8.289, 10.263], [0.168, 3.918, 10.245], [4.61, 5.414, 10.787], [5.193, 7.966, 11.263], [2.508, 8.007, 11.855], [6.572, 3.982, 12.21], [0.528, 6.011, 11.996], [0.208, 1.884, 12.121], [6.223, 1.592, 12.29], [2.474, 2.639, 12.304], [6.63, 6.37, 12.452], [2.558, 4.918, 12.359], [4.694, 7.996, 14.247], [4.502, 3.753, 14.265], [0.454, 3.827, 14.361], [0.241, 7.993, 14.333], [2.44, 1.598, 14.408], [2.46, 5.984, 14.426], [6.665, 1.773, 14.557], [6.618, 5.824, 14.66], [0.422, 5.889, 16.386], [2.473, 3.784, 16.371], [0.398, 1.712, 16.386], [2.452, 7.975, 16.303], [4.484, 5.882, 16.349], [6.636, 3.772, 16.422], [4.517, 1.7, 16.34], [6.631, 7.982, 16.408], [0.378, 3.785, 18.381], [2.465, 5.878, 18.383], [0.397, 7.965, 18.371], [2.471, 1.705, 18.382], [4.55, 3.794, 18.368], [6.63, 5.885, 18.367], [4.522, 7.967, 18.354], [6.629, 1.696, 18.379], [0.38, 5.855, 20.373], [2.484, 3.795, 20.388], [0.381, 1.677, 20.378], [2.479, 7.969, 20.386], [4.55, 5.894, 20.376], [6.624, 3.793, 20.379], [4.552, 1.717, 20.378], [6.622, 7.974, 20.371]]}}], "notes_on_the_results": {"notes": ["in cells 1, 2 and 3 the two interfaces together are rich in the semiconductor's anions, as the search could choose among a face's endings and add atoms; a real contact with fewer to draw on could have another barrier", "in all of its cells the two crystals have mixed, so the interface isn't abrupt: the barrier there is that of the mixed layer found, and not of the contact's own crystal and face, and the interface energy includes the heat of that reaction, as far as this thin cell and short search let it go", "the search could add or remove atoms at the chemical potentials given, as if from a reservoir, and the interface energy includes what that gained; had the two crystals been their only source, with pure elements left over, the same cells would give 0.60 J/m², or less if those elements reacted in turn"]}, "run_times": ["structure search with the learned potential PET-MAD, 3 runs (117 to 148 atoms): 795 to 890 s each on 16 vCPUs (AMD EPYC).", "r²SCAN relaxation in our DFT code, 3 runs (117 to 148 atoms): 153 to 170 s each on 16 vCPUs (AMD EPYC).", "r²SCAN single point in our DFT code (148 atoms): 553 s on 60 vCPUs (AMD EPYC).", "r²SCAN single point in our DFT code, 2 runs (117 to 125 atoms): 138 to 225 s each on 16 vCPUs (AMD EPYC)."]}